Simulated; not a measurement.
{"formula": "Mg3P2", "space_group": "P4_2/nmc", "property": "spin–orbit splittings at the band edges", "method": {"name": "r²SCAN with spin–orbit coupling", "program": "dft", "known_error": "In our tests on 11 semiconductors with no atom heavier than tellurium, r²SCAN's split-off energies were typically 5% under the measured ones (in Carrier and Wei, arXiv:cond-mat/0403409), while its gaps are usually too narrow, and its spin splittings have had only one test against measurement (Sakano et al., arXiv:1205.3005)."}, "notes": ["The bands, and so the gap, were made self-consistent with spin–orbit coupling, with no atom moved.", "The crystal has an inversion, which with time reversal keeps every level twofold, so no band's spins are split.", "The remaining notes are on the crystal's structure and ground state.", "The gap in r²SCAN is typically 20 to 30% too narrow, by our tests."], "caution": "The crystal's structure or ground state is in some doubt; see the notes after the results.", "values": {"r²SCAN_gap_without_the_coupling_eV": 1.83, "r²SCAN_gap_with_the_coupling_eV": 1.81, "valence_top_at": "Γ", "conduction_bottom_at": "Γ", "valence_spin_splitting_meV": 0, "valence_spin_splitting_coefficient_α_eV_Å": 0, "conduction_spin_splitting_meV": 0, "conduction_spin_splitting_coefficient_α_eV_Å": 0}, "measured": ["Measured on Mg3P2 (Ia-3): band gap 1.6 eV (approximate value)."], "structure": {"origin_choice": 2, "cell": {"a": 8.485, "c": 12.095}, "sites": [["Mg", "8g", 0.25, 0.03, 0.1214], ["Mg", "8g", 0.25, 0.507, 0.3814], ["Mg", "8g", 0.25, 0.5255, 0.8582], ["P", "4c", 0.75, 0.25, 0.5026], ["P", "4d", 0.25, 0.25, 0.4794], ["P", "8f", 0.0078, 0.9922, 0.25]], "relaxed_in": "r²SCAN", "starting_structure": "a guess, made by putting other elements into another crystal's structure, and relaxing or resizing it with learned potentials"}, "ground_state": {"method": "r²SCAN", "program": "dft", "energy_above_hull_meV_per_atom": 24, "magnetic_order": "none"}, "notes_on_the_results": {"notes": ["Without the coupling, the conduction edge at Γ has three levels within 287 meV. With it, the second pair of levels there lies 174 meV higher than the first, and the third 287 meV higher. The closest fit to one threefold level has a split-off energy of under 1 meV. That doesn't count as a value, since unrelated levels can fit so small an energy by chance.", "Without the coupling, the valence edge isn't a threefold level that lies clear of the other bands, so it gets no split-off energy.", "The remaining notes are on the crystal's structure and ground state.", "The crystal lies 24 meV per atom above another structure of this formula, a measured one (COD 1011360) in space group Ia-3."]}, "run_times": {"this_property": ["r²SCAN+SOC single point with band energies (40 atoms, 18 k-points, with a search for the band edges over many further k-points): 32 s on 16 vCPUs (AMD EPYC)."]}}